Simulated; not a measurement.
{"formula": "RhAu7", "space_group": "Fm-3m", "property": "orbital make-up of the electronic states", "method": {"name": "r²SCAN, with Löwdin's projections of the states", "program": "our DFT code", "known_error": "In our tests on 61 crystals, our DFT code and VASP agreed within 0.05 eV on a centre and 1 point on a share nine times in ten, but another choice of orbitals often changes a share by 10 to 60% of itself, and typically moves a centre by 0.1 eV, or by 0.3 for an early metal's d and 0.7 for a metal's p."}, "notes": ["Our DFT code projects the states on free atoms' orbitals, made orthogonal by Löwdin's method, and our own script averages over energy, so counts and shares are approximate.", "A shell's centre is the mean energy of the middle 80% of its filled states, over all its element's atoms, and its marks are the means around their 10% and 90% points. Its count includes its share of the bonds, so a formally empty shell has one too.", "Energies are from the Fermi level, and states are counted down to −12 eV. A shell may have gaps between its marks, so its centre is a mean and needn't be a level. Weight in a distant band can pull a mark far out, and the centre too.", "Densities of states are of both spins, and are converged to about 5%, except beside narrow peaks and in dips. Those at the Fermi level are averaged over about 0.1 eV, so beside a steep edge they take in its tail.", "The rest of the states lies in shells that aren't named, such as most elements' outer s, or in no orbital, as between the atoms. Most metals' empty p shells aren't projected on, so their neighbours' counts and shares take in part of that weight.", "These states are calculated without spin–orbit coupling, which would split Au 5d."], "values": {"filled_shells": {"Rh 4d": {"electrons_per_atom": 8.5, "centre_eV": -1.28, "lower_mark_eV": -4.6, "upper_mark_eV": -0.3}, "Au 5d": {"electrons_per_atom": 9.7, "centre_eV": -4.16, "lower_mark_eV": -6.2, "upper_mark_eV": -2.0}}, "states_at_the_fermi_level_per_eV_per_atom": 0.59, "mean_states_per_eV_per_atom_in_ranges_from_the_fermi_level": {"−1.5 to 0 eV": 0.89, "−0.3 to 0 eV": 0.61, "0 to 0.3 eV": 0.41, "0 to 1.5 eV": 0.3}, "shares_at_the_fermi_level_percent": {"Rh 4d": 31, "Au 5d": 30, "the rest": 39}, "states_at_the_fermi_level_per_eV_per_atom_of_its_element": {"Rh 4d": 1.48, "Au 5d": 0.2}}, "structure": {"cell": {"a": 8.167}, "sites": [["Rh", "4a", 0, 0, 0], ["Au", "4b", 0.5, 0.5, 0.5], ["Au", "24d", 0, 0.25, 0.25]], "relaxed_in": "r²SCAN", "starting_structure": "a calculated one from the Alexandria database"}, "ground_state": {"method": "r²SCAN", "program": "our DFT code", "energy_above_hull_meV_per_atom": 71, "magnetic_order": "none"}, "notes_on_the_results": {"notes": ["Within 1.5 eV of the Fermi level the density of states, per eV and atom and averaged over about 0.1 eV, is highest (1.47) at −0.75 eV. It stays above half of that from −1.03 to −0.28 eV. Within 1.5 eV of the Fermi level it is lowest (0.17) at +0.75 eV."]}, "run_times": {"this_property": ["Our DFT code, r²SCAN single point with density of states (8 atoms, 8×8×8 k-mesh, 14×14×14 k-mesh for the density of states): 24 s on 4 vCPUs (AMD EPYC)."]}}